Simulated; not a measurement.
{"reaction": "Fe(cod)(CO)3 → Fe(cod)(CO)2 + CO", "what": "Loss of CO from tricarbonyl(1,5-cyclooctadiene)iron as a neutral molecule, in the gas", "ligands": {"cod": "1,5-cyclooctadiene", "CO": "carbonyl"}, "about": "Each species is calculated as one uncharged molecule in vacuum, in its lowest form found, whatever its form in a real solid, liquid or vapour. Molecules are chosen to fill series, and some have never been made.", "series": ["Loss of CO from Fe(CO)3Z (Z neutral) as a neutral molecule, in the gas"], "method": {"program": "The DFT code, in Gaussian basis sets, with all electrons and scalar relativity (X2C).", "structures": "Shapes, conformers and spins were searched with the learned potential OrbMol-v2. The lowest few of each spin were then relaxed in PBE0-D3(BJ), which also gave the harmonic vibrations. That used x2c-TZVPPall on C and H, and the energies' basis on other atoms.", "energies": "Single points on those structures, each with a search for lower electronic states, in x2c-TZVPPall (quadruple zeta from K on) with added diffuse functions, and with no counterpoise correction. Open shells are unrestricted, and so is a singlet where that lowers it. Each species has the spin that is lowest in ωB97M-V, which is the main method. ωB97M(2) is a double hybrid. Its second-order term can fail badly for a partly filled d shell, above all in the first row.", "CCSD(T)": "On restricted Hartree–Fock orbitals, in x2c-TZVPPall, plus MP2's change on going to x2c-QZVPPall with added diffuse functions. Hf to Hg instead have cc-pwCVTZ-PP and cc-pwCVQZ-PP, with core potentials. The valence is correlated, with any shells just under it, and the rest is frozen. It isn't extrapolated to a complete basis.", "thermal_terms": "An ideal gas at 1 bar, of rigid rotors with PBE0-D3(BJ)'s unscaled harmonic vibrations. The entropy of modes under about 100 cm⁻¹ is damped by Grimme's formula. Only one conformer counts, so entropies and free energies of floppy molecules are rough. All the methods share these terms, and the spin–orbit shift.", "charges_and_bond_orders": "Intrinsic charges and spin populations come from the DFT code's own form of intrinsic atomic orbitals, and bond orders are Wiberg–Mayer indices in similar orbitals.", "spin_orbit_coupling": "Only degenerate radicals' first-order lowering is counted, from their PBE0 orbitals, or for a free atom from the DFT code's built-in PBE atom."}, "check_against_measurements": "On 25 measured binding enthalpies of neutral ligands (mostly CO on transition metals, and amines and ethers on group 13), ωB97M-V is off by a mean of 13 kJ/mol (12%), and misses the marks that were set beforehand. Its changes between like molecules are 52% off, and 23 of the 27 clear ones have the right sign. The other methods' mean errors are PBE0-D3(BJ) 14% (a miss), r²SCAN-D4 17% (a miss), ωB97M(2) 27% (a miss), CCSD(T) 9.9% on 18. CCSD(T)'s leaves out 2 cases with a free Cu atom or opposed spins, withheld by a rule made after this check showed that such values can be far off.", "check_of_the_search": "Of 139 random reactions that were searched again, with 2.5 times the effort and other random starts, 0 of 263 species and 2 of 32 saddles came out over 4 kJ/mol lower. The largest fall in a barrier was 41 kJ/mol (13%). The reaction enthalpies moved by a mean of 0.1 kJ/mol (0.04%). That leaves out 1 whose repeat hadn't ended.", "doubts": ["Some of these results are doubtful; see the notes after them."], "products_less_reactants": {"enthalpy_at_298_K_kJ_per_mol": {"ωB97M-V": 98.6, "PBE0-D3(BJ)": 120.5, "r²SCAN-D4": 166.2, "ωB97M(2)": 276.3, "CCSD(T)": 145.1}, "agreement": "The 5 values agree on its sign. They span 178 kJ/mol, or 180% of ωB97M-V's.", "its_parts_kJ_per_mol": {"ωB97M-V electronic energy": 111.1, "spin–orbit shift": 0.0, "PBE0-D3(BJ) zero-point energy": -17.6, "heating to 298 K": 5.1}, "PBE0-D3(BJ)_entropy_at_298_K_J_per_mol_K": 171, "ωB97M-V_Gibbs_energy_at_1_bar_kJ_per_mol": {"298 K": 48, "500 K": 12, "700 K": -23}, "D3(BJ)_dispersion's_part_of_PBE0's_value_kJ_per_mol": 12.7}, "the_broken_bond_in_PBE0-D3(BJ)": {"ligand": "CO", "distances_Å": {"Fe–C": 1.761}, "bond_order": 0.86, "relaxed_force_constant_N_per_m": 313, "ligand's_intrinsic_charge_e": -0.16, "ligand's_Bader_charge_e": -0.22, "electronic_energy_to_part_the_unrelaxed_fragments_kJ_per_mol": 215, "their_relaxation_afterwards_kJ_per_mol": {"the rest": -80, "the ligand": -3}}, "ceilings_on_the_rate": {"method": "A rough ceiling, as no path was searched: the equilibrium constant, times the rate at which the two products would rejoin if every collision of hard spheres 5 Å across did so, and at most kT/h. A barrier to rejoining, a change of spin or the need to line up makes the real rate lower, perhaps by powers of ten. It's the forward rate alone, in the high-pressure limit, so a small molecule at a reactor's pressure can be far slower, and a surface far faster. The rates aren't checked against measurements, and an error of 10 kJ/mol changes one 8-fold at 300 °C. The methods share their entropies, whose error can be tenfold too, and isn't in the spread.", "200 °C": {"log10_of_the_rate_per_s": {"ωB97M-V": 8.0, "PBE0-D3(BJ)": 5.6, "r²SCAN-D4": 0.5, "ωB97M(2)": -11.6, "CCSD(T)": 2.9}, "spread_across_methods_in_powers_of_ten": 19.6, "in_ωB97M-V": {"set_by": "the products' parting", "ΔH_kJ_per_mol": 99, "log10_of_the_prefactor_of_exp(−ΔH/RT)_per_s": 18.9}}, "300 °C": {"log10_of_the_rate_per_s": {"ωB97M-V": 9.9, "PBE0-D3(BJ)": 7.9, "r²SCAN-D4": 3.7, "ωB97M(2)": -6.3, "CCSD(T)": 5.7}, "spread_across_methods_in_powers_of_ten": 16.2, "in_ωB97M-V": {"set_by": "the products' parting", "ΔH_kJ_per_mol": 99, "log10_of_the_prefactor_of_exp(−ΔH/RT)_per_s": 18.9}}, "400 °C": {"log10_of_the_rate_per_s": {"ωB97M-V": 11.2, "PBE0-D3(BJ)": 9.5, "r²SCAN-D4": 6.0, "ωB97M(2)": -2.6, "CCSD(T)": 7.6}, "spread_across_methods_in_powers_of_ten": 13.8, "in_ωB97M-V": {"set_by": "the products' parting", "ΔH_kJ_per_mol": 98, "log10_of_the_prefactor_of_exp(−ΔH/RT)_per_s": 18.8}}}, "species": [{"species": "Fe(cod)(CO)3", "name": "tricarbonyl(1,5-cyclooctadiene)iron", "formula": "C11H12FeO3", "spin": "singlet", "spins_tried": ["singlet", "triplet"], "starts_relaxed": {"by the learned potential": 30, "by DFT, until clearly higher": 3}, "in_PBE0-D3(BJ)": {"bonds_to_the_centre": [{"ligand": "cod", "count": 1, "binds": "by 4 of its 4 possible donor atoms", "distances_Å": {"Fe–C": [2.097, 2.104, 2.174, 2.187]}, "sum_of_those_bonds'_orders": 1.35, "ligand's_intrinsic_charge_e": -0.24}, {"ligand": "CO", "count": 2, "distances_Å": {"Fe–C": 1.751}, "bond_order": 0.9, "relaxed_force_constant_N_per_m": 327, "ligand's_intrinsic_charge_e": -0.08}, {"ligand": "CO", "count": 1, "distances_Å": {"Fe–C": 1.761}, "bond_order": 0.86, "relaxed_force_constant_N_per_m": 313, "ligand's_intrinsic_charge_e": -0.16}], "angles_degrees": {"C–Fe–C": [88, 94, 108], "C–Fe–cod": [111, 120, 131]}, "centre's_charge_e": {"intrinsic": 0.62, "Bader": 0.72}, "dipole_moment_D": 3.62, "highest_filled_level_eV": -6.14, "orbital_gap_eV": 5.68, "zero_point_energy_kJ_per_mol": 553.0, "entropy_at_298_K_J_per_mol_K": 494, "strongest_harmonic_infrared_bands_[cm⁻¹,km/mol]": [[660, 105], [669, 88], [2064, 1020], [2081, 678], [2129, 933]], "atoms_Å": "Fe 0.000 0.000 0.000; C -2.368 -0.774 1.697; C -2.636 -1.575 0.434; C -1.453 -1.554 -0.504; C -1.332 -0.685 -1.576; C -2.312 0.408 -1.900; C -2.698 1.240 -0.678; C -1.597 1.309 0.362; C -1.479 0.411 1.439; H -3.306 -0.452 2.170; H -1.865 -1.415 2.425; H -2.863 -2.612 0.689; H -3.514 -1.196 -0.091; H -0.921 -2.494 -0.592; H -0.721 -1.020 -2.407; H -3.199 -0.028 -2.379; H -1.856 1.059 -2.648; H -3.608 0.852 -0.216; H -2.942 2.254 -1.000; H -1.210 2.306 0.538; H -1.049 0.818 2.350; C 1.025 0.848 1.138; O 1.684 1.412 1.881; C 0.631 0.865 -1.397; O 1.055 1.444 -2.287; C 1.002 -1.427 0.253; O 1.669 -2.344 0.405"}}, {"species": "Fe(cod)(CO)2", "name": "dicarbonyl(1,5-cyclooctadiene)iron", "formula": "C10H12FeO2", "spin": "triplet", "⟨S²⟩_in_ωB97M-V": 2.105, "spins_tried": ["singlet", "triplet"], "electronic_energies_of_other_low_spins_over_this_one_kJ_per_mol": {"broken-symmetry singlet (a mixture of spins, with ⟨S²⟩ = 1.00 in ωB97M-V)": {"ωB97M-V": 45.4, "PBE0-D3(BJ)": 42.7, "r²SCAN-D4": 26.9, "ωB97M(2)": 17.4}}, "starts_relaxed": {"by the learned potential": 50, "by DFT, until clearly higher": 6}, "in_PBE0-D3(BJ)": {"bonds_to_the_centre": [{"ligand": "cod", "count": 1, "binds": "by 4 of its 4 possible donor atoms", "distances_Å": {"Fe–C": [2.124, 2.124, 2.131, 2.132]}, "sum_of_those_bonds'_orders": 1.28, "ligand's_intrinsic_charge_e": -0.43}, {"ligand": "CO", "count": 2, "distances_Å": {"Fe–C": 1.823}, "bond_order": 0.79, "relaxed_force_constant_N_per_m": 244, "ligand's_intrinsic_charge_e": -0.2}], "angles_degrees": {"C–Fe–C": [125], "C–Fe–cod": [117]}, "centre's_charge_e": {"intrinsic": 0.83, "Bader": 0.82}, "centre's_intrinsic_spin_population": 2.23, "dipole_moment_D": 2.41, "highest_filled_level_eV": -5.67, "orbital_gap_eV": 3.44, "zero_point_energy_kJ_per_mol": 522.0, "entropy_at_298_K_J_per_mol_K": 468, "strongest_harmonic_infrared_bands_[cm⁻¹,km/mol]": [[509, 54], [2051, 1577], [2106, 713], [3012, 106], [3068, 74]], "atoms_Å": "Fe 0.000 0.000 0.000; C -2.125 -0.997 1.798; C -1.743 -2.245 0.994; C -0.513 -2.065 0.128; C -0.565 -1.659 -1.200; C -1.817 -1.282 -1.949; C -2.753 -0.355 -1.166; C -2.035 0.591 -0.226; C -1.786 0.300 1.110; H -3.193 -1.023 2.052; H -1.589 -1.015 2.750; H -1.570 -3.072 1.685; H -2.575 -2.559 0.361; H 0.373 -2.609 0.437; H 0.282 -1.925 -1.828; H -2.356 -2.185 -2.264; H -1.512 -0.779 -2.869; H -3.476 -0.939 -0.593; H -3.344 0.232 -1.873; H -2.049 1.641 -0.501; H -1.631 1.145 1.776; C 0.928 -0.033 1.569; O 1.455 -0.103 2.580; C 0.524 0.871 -1.513; O 0.785 1.395 -2.495"}}, {"species": "CO", "name": "carbon monoxide", "formula": "CO", "smiles": "[C-]#[O+]", "spin": "singlet"}], "notes_on_the_results": {"doubts": ["ωB97M-V's reaction energy is 46 kJ/mol below CCSD(T)'s 157 (both electronic), so the main value is unsure.", "The reaction energy by ωB97M(2) lies 110 kJ/mol outside the range of ωB97M-V, PBE0-D3(BJ) and r²SCAN-D4. Either side may be wrong, as where one determinant describes a species badly."]}, "run_times": ["search over shapes, conformers and spins, with the learned potential OrbMol-v2, 3 runs (2 to 27 atoms): 11 to 377 s each on 4 vCPUs (AMD EPYC, Intel Xeon).", "PBE0-D3(BJ) relaxations and vibrations, in the DFT code, 2 runs (25 to 27 atoms): 1,273 to 3,760 s each on 16 vCPUs (AMD EPYC).", "single points in four functionals, with PBE0's charges and bond orders, in the DFT code, 3 runs (25 to 27 atoms): 519 to 882 s each on 16 vCPUs (AMD EPYC).", "PBE0-D3(BJ) relaxations and vibrations, in the DFT code (2 atoms): 6 s on 4 vCPUs (AMD EPYC).", "single points in four functionals, with PBE0's charges and bond orders, in the DFT code (2 atoms): 9 s on 4 vCPUs (AMD EPYC).", "CCSD(T) in a triple-zeta basis, and MP2 in a quadruple-zeta one, in the DFT code, 2 runs (25 to 27 atoms): 107 to 482 s each on one H200.", "CCSD(T) in a triple-zeta basis, and MP2 in a quadruple-zeta one, in the DFT code (2 atoms): 3 s on 4 vCPUs (AMD EPYC).", "PBE0-D3(BJ) single points of the two unrelaxed fragments, in the DFT code (25 atoms): 52 s on 8 vCPUs (AMD EPYC)."]}